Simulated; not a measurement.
{"formula": "TaSi", "space_group": "Immm", "property": "Bader charges", "method": {"name": "r²SCAN, with Bader's analysis of the density", "program": "our DFT code", "known_error": "In our tests on over 100 crystals, our DFT code's and VASP's mean charges of an element differed by 0.01 e in the median, and by about 0.3 e at most, in perchlorates, where our DFT code's match a calculation with all the electrons."}, "notes": ["A Bader charge is not an oxidation state: in a salt it's usually smaller, and in an alloy it also counts how the atoms share the space.", "Our own script averages the atoms' charges, and gives any maximum of the density on a bond between two like atoms of a non-metal or metalloid to those atoms.", "Electrons between the atoms, as in an electride, count as an atom's unless the density has a maximum there.", "The values leave out spin–orbit coupling."], "values": {"mean_charges_e": {"Ta": 0.91, "Si": -0.91}, "mean_basin_volumes_Å3": {"Ta": 15.7, "Si": 17.1}}, "structure": {"cell": {"a": 3.387, "b": 4.967, "c": 7.782}, "sites": [["Ta", "4i", 0, 0, 0.3034], ["Si", "4g", 0, 0.2393, 0]], "relaxed_in": "r²SCAN", "starting_structure": "a calculated one from the Alexandria database"}, "ground_state": {"method": "r²SCAN", "program": "our DFT code", "energy_above_hull_meV_per_atom": 91, "magnetic_order": "none"}, "run_times": {"this_property": ["Our DFT code, r²SCAN single point with Bader charges (4 atoms, 3,200 k-points): 26 s on 4 vCPUs (AMD EPYC)."]}}